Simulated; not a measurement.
{"formula": "Nb3S5", "space_group": "P1", "property": "plasma frequency and Fermi velocity", "method": {"name": "r²SCAN", "program": "The DFT code and BoltzTraP2 26.3.1", "known_error": "In our tests on 28 metals, its plasma frequencies missed the measured ones by 13% in the median and were mostly too high, most of all in the magnets Fe and FeSn, at 1.7 and 2.6 times the measured."}, "notes": ["BoltzTraP2 interpolated the bands from 542 irreducible k-points. The sums over the Fermi surface are at 300 K, without spin–orbit coupling. The plasma frequency is Drude's, unscreened. All electrons are taken to have one mean free path λ, which isn't calculated. Correlations that make electrons heavier are left out."], "caution": "Some of these results are doubtful; see the notes after them.", "values": {"plasma_frequency_eV": 0.5, "rms_fermi_velocity_1e5_m_per_s": 1.52, "resistivity_times_mean_free_path_1e-16_ohm_m2": 357, "lowest_plasma_frequency_eV": 0.32, "highest_plasma_frequency_eV": 0.6, "resistivity_times_mean_free_path_along_best_axis_1e-16_ohm_m2": 257, "resistivity_times_mean_free_path_along_worst_axis_1e-16_ohm_m2": 605}, "structure": {"cell": {"a": 7.903, "b": 8.895, "c": 9.233, "alpha": 93.97, "beta": 94.82, "gamma": 113.5}, "sites": [["Nb", "1a", 0, 0, 0], ["Nb", "1a", 0.0322, 0.8972, 0.5028], ["Nb", "1a", 0.1424, 0.3089, 0.6033], ["Nb", "1a", 0.234, 0.7053, 0.7025], ["Nb", "1a", 0.3404, 0.1043, 0.8012], ["Nb", "1a", 0.4364, 0.5033, 0.895], ["Nb", "1a", 0.5451, 0.9084, 0.002], ["Nb", "1a", 0.5922, 0.3946, 0.5972], ["Nb", "1a", 0.6395, 0.3035, 0.1061], ["Nb", "1a", 0.7407, 0.7069, 0.2005], ["Nb", "1a", 0.84, 0.1035, 0.2998], ["Nb", "1a", 0.9358, 0.5041, 0.4033], ["S", "1a", 0.0061, 0.0543, 0.733], ["S", "1a", 0.0451, 0.9532, 0.2487], ["S", "1a", 0.1079, 0.4531, 0.8308], ["S", "1a", 0.1325, 0.3571, 0.3421], ["S", "1a", 0.2093, 0.8547, 0.9333], ["S", "1a", 0.2298, 0.7527, 0.443], ["S", "1a", 0.3051, 0.2537, 0.0304], ["S", "1a", 0.3254, 0.1427, 0.5353], ["S", "1a", 0.4135, 0.657, 0.1258], ["S", "1a", 0.431, 0.567, 0.6347], ["S", "1a", 0.5103, 0.0508, 0.2306], ["S", "1a", 0.5321, 0.9546, 0.7403], ["S", "1a", 0.6034, 0.453, 0.3316], ["S", "1a", 0.6414, 0.3543, 0.8482], ["S", "1a", 0.7054, 0.8526, 0.4263], ["S", "1a", 0.7324, 0.7477, 0.9322], ["S", "1a", 0.806, 0.2518, 0.5299], ["S", "1a", 0.8384, 0.1701, 0.0402], ["S", "1a", 0.8998, 0.6494, 0.6337], ["S", "1a", 0.934, 0.5557, 0.1444]], "relaxed_in": "r²SCAN", "starting_structure": "a calculated one from the Materials Project"}, "ground_state": {"method": "r²SCAN", "program": "dft", "energy_above_hull_meV_per_atom": 0, "magnetic_order": "none"}, "notes_on_the_results": {"notes": ["The plasma frequency is 0.60 eV at 9° from b, 0.53 at 15° from [101] and 0.32 at 14° from [10−1], with a root mean square of 0.50. On their own k-mesh, these sums have 0.075 states per eV and atom at the Fermi level.", "The resistivity times λ is 257 × 10⁻¹⁶ Ω m² at 7° from b, 350 at 19° from [111] and 605 at 16° from [10−1], with a harmonic mean of 357.", "In this method it has few carriers, whose number rests on a slight overlap of the bands, so these figures are only rough.", "The remaining notes are on the crystal's structure and ground state.", "The ground state's bands, in r²SCAN, touch or overlap only slightly, and that functional can close a real gap."]}, "run_times": {"this_property": ["r²SCAN single point with band energies, 5 runs (32 atoms, 96 k-points): from 77 s (bands at 71 k-points) to 4.3 min (bands at 542 k-points) on 16 vCPUs (AMD EPYC), summing to 13 min.", "BoltzTraP2, band interpolation and Boltzmann transport, 3 runs (32 atoms, 6 bands): from 2 s (71 irreducible k-points) to 3 s (542 irreducible k-points) on 4 vCPUs (AMD EPYC), summing to 7 s.", "Together these used 3.5 vCPU-hours."]}}